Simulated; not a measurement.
{"molecule": "NbF", "what": "How niobium monofluoride ionises, takes up an electron and breaks into ions, in the gas", "formula": "FNb", "about": "Each species is calculated as one molecule in vacuum, in its lowest form found. Molecules are chosen to fill series, and some have never been made.", "series": ["The ions of MF, in the gas", "The ions of NbX, in the gas", "The ions of NbOₙF, in the gas", "The ions of NbFₙ, in the gas", "The ions of NbFClₙ, in the gas", "Ions by the loss of F from MF, in the gas", "Ions by the loss of X from NbX, in the gas", "Ions by the loss of F from NbOₙF, in the gas", "Ions by the loss of F from NbFₙ, in the gas", "Ions by the loss of F from NbFClₙ, in the gas"], "method": {"program": "PySCF 2.15.1, with density fitting. Our own code converges most of its orbitals, by direct minimisation, moves the atoms, and does some of its sums in a faster order.", "structures": "Relaxed in ωB97X-D3(BJ) and def2-TZVP (def2-SVP on C and H past 12 atoms), with core potentials beyond Kr, and with diffuse s and p functions for an anion. Differences of its forces gave the harmonic vibrations. Hirshfeld's charges and spins rest on spherical, spin-restricted Hartree–Fock atoms in their ground configurations, with fractional fillings.", "search": "A neutral's shapes, conformers and spins were searched with the learned potential OrbMol-v2, and then with DFT. Each ion was relaxed in its likely spins, first in def2-SVP, from the neutral's structure, from forms that the potential proposed and, with up to 8 atoms, from stretched and bent ones. It's the lowest form that any start reached, even if its bonds changed. Other isomers weren't searched for, and may lie lower.", "energies": "Differences of single points on those structures, with all electrons and scalar relativity (X2C), in x2c-TZVPPall with diffuse s, p and d functions (on H, x2c-TZVPall with a diffuse s). Each electronic state is the lowest found in ωB97X-D3(BJ), and the other methods start from it. Open shells are unrestricted, and so is a singlet where that was found to lower it. The main method is ωB97M-V, whose VV10 term is added after convergence, and B2GP-PLYP is a double hybrid. Each species has the spin that is lowest in ωB97M-V, unless all three other functionals put another lower. PBE0, and r²SCAN more so, tend to spread a hole or an extra electron too widely, which makes such ions too stable. An anion counts only if it holds its electron, in ωB97M-V and at its own structure, since the energy of one that doesn't depends on the basis.", "CCSD(T)": "On BHandHLYP's determinant of the same state, in x2c-QZVPPall with diffuse s to f functions (on H, x2c-TZVPPall with diffuse s and p). The empty orbitals are cut to the natural ones with fillings over about 10⁻⁴, and MP2 adds the rest. The valence is correlated, with the outer core of groups 1 to 12 and the filled d shell of groups 13 and 14. It isn't extrapolated to a complete basis.", "shared_terms": "Every method's value includes the same spin–orbit shift, from two-component X2C with Boettger's screening, in a split-valence basis, with 30% exact and 70% non-collinear Slater exchange, whose spin part is scaled where a transition metal's spin would otherwise change. In tests that scaling itself lowered a state by up to 0.14 eV (2% of an ionisation energy), and which states had it isn't recorded. The shift can also miss much of a degenerate level's lowering, which matters most in small radicals of heavy metals. Adiabatic values and thresholds are for 0 K, with the same unscaled zero-point energies. Vertical ones have none. An affinity is positive where the anion lies below the neutral.", "neutrals_whose_search_was_refined_in_PBE0-D3(BJ)_in_dft": ["NbF"]}, "checks_against_measurements": ["On 24 measured vertical ionisation energies of transition metals' compounds (d⁰ and d¹⁰ halides and oxides, metallocenes and two carbonyls), ωB97M-V is off by a mean of 0.22 eV (2.3%), which passes the limit of 5% that was set beforehand, as do its trends. It had no case like this one, so this counts as unchecked.", "On 23 measured adiabatic ionisation energies of transition metals' compounds (small oxides, carbonyls, Cp compounds and three monofluorides), ωB97M-V is off by a mean of 0.22 eV (2.9%), which passes the limit of 5% that was set beforehand, as do its trends. It had no case like this one, so this counts as unchecked.", "On 36 measured adiabatic electron affinities of transition metals' compounds (mostly oxides and carbonyls, with only two halides), ωB97M-V is off by a mean of 0.20 eV (9.8%), which passes the limit of 12% that was set beforehand, as do its trends. It had no case like this one, so this counts as unchecked.", "On 14 measured vertical detachment energies (two thirds of them of metal halides' closed-shell anions), ωB97M-V is off by a mean of 0.13 eV (2.7%), but that is too few to judge. It gave no value for 1 more. Its mean signed error is -2.0%, and its largest is 0.22 eV. Its differences between related molecules are 17% off, and 5 of the 5 that are clearly not zero have the right sign. The other methods' mean errors are PBE0-D3(BJ) 11.1% on 14, r²SCAN-D4 15.0% on 14, B2GP-PLYP-D3(BJ) 5.4% on 14, CCSD(T) 1.2% on 14.", "On 16 measured thresholds of dissociative ionisation (of halomethanes, three hydrides and three carbonyls), ωB97M-V is off by a mean of 0.25 eV (2.1%), which passes the limit of 3% that was set beforehand, as do its trends. It had no case like this one, so this counts as unchecked.", "Vertical affinities and the other thresholds have no check of their own."], "check_of_the_search": "120 of these molecules, of up to 25 atoms, were drawn at random and calculated again from other starts, with twice the search. Of 63 main-group ones, 59 kept their ionisation energies and adiabatic affinity within 0.05 eV (about 0.5% of an ionisation energy), and in 1 a value changed by over 0.2 eV or only one search found the ion. Of 57 with a transition metal, 54 kept their ionisation energies and adiabatic affinity within 0.05 eV (about 0.5% of an ionisation energy), and in none a value changed by over 0.2 eV or only one search found the ion.", "check_in_a_second_code": "Psi4 1.11 repeated ωB97M-V's single points for 56 small molecules drawn at random, from its own first guess and with no search for the electronic state. Of 99 adiabatic ionisation energies and affinities, 88 agree within 0.02 eV (about 0.2% of an ionisation energy, or 1% of an affinity), and 9 differ by over 0.1 eV. In 8 of those Psi4's total energies are the higher, as they would be if it stopped in a higher state. The median difference is 0.3 meV. ", "doubts": ["One determinant may give only part of the spin–orbit lowering of the free Nb⁺, so thresholds that produce it may be too high.", "One determinant may give only part of the spin–orbit lowering of the free Nb⁻, so thresholds that produce it may be too high.", "Some of these results are doubtful; see the notes after them."], "ionisation": {"vertical_ionisation_energy": {"eV": {"ωB97M-V": 7.25, "PBE0-D3(BJ)": 7.46, "r²SCAN-D4": 7.52, "B2GP-PLYP-D3(BJ)": 7.3, "CCSD(T)": 7.4}, "agreement": "They agree on its sign, and span 0.27 eV (4% of ωB97M-V's).", "of_which_eV": {"spin–orbit": 0.01}}, "adiabatic_ionisation_energy": {"eV": {"ωB97M-V": 7.2, "PBE0-D3(BJ)": 7.38, "r²SCAN-D4": 7.41, "B2GP-PLYP-D3(BJ)": 7.28, "CCSD(T)": 7.39}, "agreement": "They agree on its sign, and span 0.21 eV (3% of ωB97M-V's).", "of_which_eV": {"zero-point": 0.0, "spin–orbit": 0.01}}, "the_ion's_relaxation_from_the_neutral's_structure_in_ωB97M-V_eV": -0.05, "the_orbital_that_is_emptied_in_ωB97M-V": {"percent_on": {"Nb 5s": 73, "Nb 4d": 20, "beyond the free atoms' filled and partly filled shells": 7}, "rms_radius_Å": 1.9, "without_that_electron_it_is_a": "quartet"}}, "attachment": {"vertical_electron_affinity": {"eV": {"ωB97M-V": 0.9, "PBE0-D3(BJ)": 0.72, "r²SCAN-D4": 0.68, "B2GP-PLYP-D3(BJ)": 0.84, "CCSD(T)": 1.03}, "agreement": "They agree on its sign, and span 0.35 eV (39% of ωB97M-V's).", "of_which_eV": {"spin–orbit": 0.02}}, "adiabatic_electron_affinity": {"eV": {"ωB97M-V": 0.92, "PBE0-D3(BJ)": 0.73, "r²SCAN-D4": 0.69, "B2GP-PLYP-D3(BJ)": 0.86, "CCSD(T)": 1.05}, "agreement": "They agree on its sign, and span 0.36 eV (39% of ωB97M-V's).", "of_which_eV": {"zero-point": 0.01, "spin–orbit": 0.02}}, "anion's_vertical_detachment_energy": {"eV": {"ωB97M-V": 0.94, "PBE0-D3(BJ)": 0.76, "r²SCAN-D4": 0.72, "B2GP-PLYP-D3(BJ)": 0.89, "CCSD(T)": 1.07}, "agreement": "They agree on its sign, and span 0.35 eV (37% of ωB97M-V's).", "of_which_eV": {"spin–orbit": 0.02}}, "the_ion's_relaxation_from_the_neutral's_structure_in_ωB97M-V_eV": -0.01, "the_extra_electron's_orbital_in_the_relaxed_anion_in_ωB97M-V": {"percent_on": {"Nb 5s": 88, "beyond the free atoms' filled and partly filled shells": 8}, "rms_radius_Å": 2.7, "without_that_electron_it_is_a": "quintet"}}, "breaking": {"a_threshold_is": "The least energy that an electron has to bring, for two parts at rest in their lowest forms. An ion can appear later than that, since no barrier or rate of breaking is calculated, and attachment happens only at the molecule's resonances, which aren't calculated either. A negative threshold means that the step gives out energy. To break a bond into neutrals or an ion pair, an electron usually has to excite the molecule first, which can take several eV more than the energy given. Only the breaks that are listed were calculated, and another, such as one within a ligand or the loss of H2 or HX, may need less.", "breaks": [{"parts": [{"species": "Nb", "name": "niobium atom", "spins": {"Nb": "sextet", "Nb⁺": "quintet", "Nb⁻": "quintet"}, "in_ωB97M-V_eV": {"adiabatic ionisation energy": 6.59, "adiabatic electron affinity": 0.7}}, {"species": "F", "name": "fluorine atom", "spins": {"F": "doublet", "F⁺": "triplet", "F⁻": "singlet"}, "in_ωB97M-V_eV": {"adiabatic ionisation energy": 17.43, "adiabatic electron affinity": 3.34}}], "thresholds": [{"bond dissociation energy at 0 K": "NbF → Nb + F", "eV": {"ωB97M-V": 5.88, "PBE0-D3(BJ)": 5.69, "r²SCAN-D4": 5.84, "B2GP-PLYP-D3(BJ)": 5.89, "CCSD(T)": 5.9}, "agreement": "They agree on its sign, and span 0.21 eV (4% of ωB97M-V's).", "of_which_eV": {"zero-point": -0.04, "spin–orbit": 0.01}}, {"dissociative ionisation": "e⁻ + NbF → Nb⁺ + F + 2 e⁻", "eV": {"ωB97M-V": 12.46, "PBE0-D3(BJ)": 12.57, "r²SCAN-D4": 12.91, "B2GP-PLYP-D3(BJ)": 12.55, "CCSD(T)": 12.66}, "agreement": "They agree on its sign, and span 0.45 eV (4% of ωB97M-V's).", "of_which_eV": {"zero-point": -0.04, "spin–orbit": 0.0}, "dissociation_energy_of_NbF⁺_into_these_in_ωB97M-V_eV": 5.26}, {"dissociative ionisation": "e⁻ + NbF → Nb + F⁺ + 2 e⁻", "eV": {"ωB97M-V": 23.31, "PBE0-D3(BJ)": 23.12, "r²SCAN-D4": 23.36, "B2GP-PLYP-D3(BJ)": 23.26, "CCSD(T)": 23.23}, "agreement": "They agree on its sign, and span 0.24 eV (1% of ωB97M-V's).", "of_which_eV": {"zero-point": -0.04, "spin–orbit": 0.02}, "dissociation_energy_of_NbF⁺_into_these_in_ωB97M-V_eV": 16.1}, {"dissociative attachment": "e⁻ + NbF → Nb⁻ + F", "eV": {"ωB97M-V": 5.18, "PBE0-D3(BJ)": 5.2, "r²SCAN-D4": 5.37, "B2GP-PLYP-D3(BJ)": 5.21, "CCSD(T)": 5.05}, "agreement": "They agree on its sign, and span 0.32 eV (6% of ωB97M-V's).", "of_which_eV": {"zero-point": -0.04, "spin–orbit": 0.01}, "dissociation_energy_of_NbF⁻_into_these_in_ωB97M-V_eV": 6.1}, {"dissociative attachment": "e⁻ + NbF → Nb + F⁻", "eV": {"ωB97M-V": 2.54, "PBE0-D3(BJ)": 2.47, "r²SCAN-D4": 2.55, "B2GP-PLYP-D3(BJ)": 2.54, "CCSD(T)": 2.56}, "agreement": "They agree on its sign, and span 0.09 eV (4% of ωB97M-V's).", "of_which_eV": {"zero-point": -0.04, "spin–orbit": 0.02}, "dissociation_energy_of_NbF⁻_into_these_in_ωB97M-V_eV": 3.46}, {"ion pair": "e⁻ + NbF → Nb⁺ + F⁻ + e⁻", "eV": {"ωB97M-V": 9.13, "PBE0-D3(BJ)": 9.35, "r²SCAN-D4": 9.62, "B2GP-PLYP-D3(BJ)": 9.2, "CCSD(T)": 9.32}, "agreement": "They agree on its sign, and span 0.49 eV (5% of ωB97M-V's).", "of_which_eV": {"zero-point": -0.04, "spin–orbit": 0.0}}]}], "notes": ["In ωB97M-V the lowest dissociative ionisation here is e⁻ + NbF → Nb⁺ + F + 2 e⁻, at 12.46 eV. It's the lowest in the other methods too.", "In ωB97M-V the lowest dissociative attachment here is e⁻ + NbF → Nb + F⁻, at 2.54 eV. It's the lowest in the other methods too."]}, "structures": [{"species": "NbF", "spin": "quintet", "⟨S²⟩_in_ωB97M-V": 6.0, "spins_relaxed": ["triplet", "quintet"], "electronic_energies_of_other_low_spins_over_this_one_eV": {"triplet": {"ωB97M-V": 0.47, "PBE0-D3(BJ)": 0.69, "r²SCAN-D4": 0.64, "B2GP-PLYP-D3(BJ)": 0.51, "note": "This is a mixture of spins (⟨S²⟩ is 2.52 in ωB97M-V), so the pure triplet's gap may differ much."}}, "in_ωB97X-D3(BJ)": {"parts": [{"part": "Nb", "count": 1, "Hirshfeld_charge_e": 0.3, "Hirshfeld_spin": 3.94}, {"part": "F", "count": 1, "distances_Å": {"Nb–F": 1.885}, "Hirshfeld_charge_e": -0.3, "Hirshfeld_spin": 0.06}], "zero_point_energy_eV": 0.04, "harmonic_wavenumbers_cm⁻¹": "648", "atoms_Å": "Nb 0.000 0.000 0.000; F -1.859 0.064 -0.305"}}, {"species": "NbF⁺", "spin": "quartet", "⟨S²⟩_in_ωB97M-V": 3.75, "spins_relaxed": ["doublet", "quartet"], "electronic_energies_of_other_low_spins_over_this_one_eV": {"doublet": {"ωB97M-V": 0.58, "PBE0-D3(BJ)": 0.6, "r²SCAN-D4": 0.55, "B2GP-PLYP-D3(BJ)": 0.52, "note": "This is a mixture of spins (⟨S²⟩ is 1.69 in ωB97M-V), so the pure doublet's gap may differ much."}}, "starts_relaxed": {"by DFT": 8}, "in_ωB97X-D3(BJ)": {"parts": [{"part": "Nb", "count": 1, "Hirshfeld_charge_e": 1.17, "Hirshfeld_spin": 2.96}, {"part": "F", "count": 1, "distances_Å": {"Nb–F": 1.81}, "Hirshfeld_charge_e": -0.17, "Hirshfeld_spin": 0.04}], "zero_point_energy_eV": 0.038, "harmonic_wavenumbers_cm⁻¹": "618", "atoms_Å": "Nb 0.000 0.000 0.000; F -1.787 0.062 -0.278"}}, {"species": "NbF⁻", "spin": "quartet", "⟨S²⟩_in_ωB97M-V": 3.82, "spins_relaxed": ["doublet", "quartet", "sextet"], "electronic_energies_of_other_low_spins_over_this_one_eV": {"sextet": {"ωB97M-V": 0.3, "PBE0-D3(BJ)": 0.0, "r²SCAN-D4": -0.13, "B2GP-PLYP-D3(BJ)": 0.29}}, "starts_relaxed": {"by DFT": 12}, "in_ωB97X-D3(BJ)": {"parts": [{"part": "Nb", "count": 1, "Hirshfeld_charge_e": -0.62, "Hirshfeld_spin": 2.95}, {"part": "F", "count": 1, "distances_Å": {"Nb–F": 1.932}, "Hirshfeld_charge_e": -0.38, "Hirshfeld_spin": 0.05}], "zero_point_energy_eV": 0.035, "harmonic_wavenumbers_cm⁻¹": "560", "atoms_Å": "Nb 0.000 0.000 0.000; F -1.904 0.038 -0.328"}}], "notes_on_the_results": {"doubts": ["In B2GP-PLYP-D3(BJ), NbF⁺ slid away from the electronic state that it started in.", "The methods disagree on the spin of NbF⁻: the sextet is lower in r²SCAN-D4, by up to 0.13 eV. The relaxed NbF⁻ is taken as the quartet in every method.", "In r²SCAN-D4, NbF⁺ at the neutral's structure slid away from the electronic state that it started in."]}, "run_times": ["ωB97X-D3(BJ) relaxations of a neutral species, with its vibrations, and its single points in four functionals and with spin–orbit coupling, and its ions at that structure, its Hartree–Fock orbitals and its dipole in small fields, in PySCF, 3 runs (1 to 2 atoms): 14 to 282 s each on 4 vCPUs (AMD EPYC).", "CCSD(T) in a quadruple-zeta basis, in PySCF, 9 runs (1 to 2 atoms): 7 to 245 s each on 4 vCPUs (AMD EPYC, Intel Xeon).", "ωB97X-D3(BJ) relaxations of a cation, with its vibrations, and its single points in four functionals and with spin–orbit coupling, in PySCF, 3 runs (1 to 2 atoms): 10 to 198 s each on 4 vCPUs (AMD EPYC).", "ωB97X-D3(BJ) relaxations of an anion, with its vibrations, and its single points in four functionals and with spin–orbit coupling, in PySCF, 3 runs (1 to 2 atoms): 13 to 263 s each on 4 vCPUs (AMD EPYC)."]}